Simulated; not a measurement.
{"material": "amorphous Ta₀.₇Lu₀.₃O₂.₂ on GaN", "family": "amorphous insulators on GaN and silicon carbide", "design": {"channel": "GaN", "host": "Ta", "guest": "Lu", "share": 0.3, "nitrogen": 0}, "what": "one periodic stack of amorphous Ta₀.₇Lu₀.₃O₂.₂ and GaN(0001), with two interfaces", "formula": "Ga120Lu9Ta21H18N120O75", "method": "Quenched from the melt with the learned potential PET-MAD, and partly relaxed in r²SCAN with the channel's inner planes held. The barriers use this stack's line-up, HSE06 edges for the channel, and dielectric-dependent PBE0 edges for the vibrating glass. The channel is two mirrored halves, whose backs are capped with hydrogen and face each other across a gap.", "check_against_measurements": {"summary": "Barriers for holes were compared with 18 photoemission values from three groups, mostly of simple oxides on GaN. A change of insulator within one group's values was 0.63 eV off, against 1.03 eV for predicting no change, but among the metal oxides alone it was hardly better than predicting no change. Barriers for electrons failed the same check (1.6 eV off, no better than no change), and oxynitrides, the interface's own dipole and the other properties are unchecked.", "properties": {"barrier for holes": {"bar": "missed, with an error in a change of 0.63 eV, where 0.5 was allowed and predicting no change gives 1.03", "least_change_taken_as_resolved": "0.65 eV"}}, "failed": {"barrier for electrons": "an error in a change of 1.63 eV, against a bar of 0.50 and 1.60 for predicting no change"}}, "known_limit": "Against 12 measured cases on GaN and SiC, ten of this method's conduction edges were within about 0.8 eV, as often high as low. MgO's was about 3 eV too low, and that of an oxide of Al and Ti 1.5 eV too high. So a change in the barrier for electrons between insulators was no better than predicting none.", "caveats": ["By our own rule, a cell is partly crystallised if its cations' strongest Bragg peak is over half a perfect crystal's. Glassy ones have 0.15 to 0.4 of it, and some lie between.", "The hybrid's gaps of these glasses can miss those of real films by about 2 eV either way. Silica's is 9.9 eV against a measured 8.9 (Afanas'ev and Stesmans, 2000), and MgO's barriers on GaN are 2.3 eV for holes and 0.1 for electrons, against a measured 1.2 and 2.8 (Supardan and colleagues, 2019)."], "against_photoemission": "This very pair wasn't compared. In the check's Ta₂O₅ on GaN, the insulator's conduction edge over the channel's valence edge is 0.78 eV above one group's measured value, and the barrier for holes is 0.44 eV above one group's measured value. This design may miss by another amount.", "quench_ps": 13.8, "partly_crystallised": false, "strongest_bragg_peak_of_the_cations": 0.414, "barriers_ev": {"electrons": 1.445, "holes": 1.059}, "r2scan_gap_at_one_k_point_ev": 2.251, "largest_force_left_ev_angstrom": 0.108, "structure_from_learned_potential": {"lattice_angstrom": [[9.567, 5.524, 0.0], [-9.567, 5.524, 0.0], [0.0, 0.0, 44.492]], "sites_fractional": [["Ga", 0.0026, 0.4998, 0.6309], ["Ga", 0.17, 0.8324, 0.6319], ["Ga", 0.999, 0.9995, 0.6283], ["Ga", 0.1655, 0.3298, 0.6276], ["Ga", 0.3367, 0.6671, 0.632], ["Ga", 0.3283, 0.1606, 0.6318], ["Ga", 0.5041, 0.5037, 0.6297], ["Ga", 0.665, 0.8332, 0.6253], ["Ga", 0.5005, 0.0031, 0.6331], ["Ga", 0.6686, 0.3402, 0.6341], ["Ga", 0.8401, 0.6691, 0.6292], ["Ga", 0.8355, 0.1628, 0.6323], ["N", 0.168, 0.666, 0.6166], ["N", 0.3336, 0.9984, 0.617], ["N", 0.1672, 0.1643, 0.6149], ["N", 0.3354, 0.4981, 0.6159], ["N", 0.4972, 0.8368, 0.616], ["N", 0.4977, 0.3298, 0.6183], ["N", 0.6727, 0.668, 0.6144], ["N", 0.8353, 0.0018, 0.6143], ["N", 0.6695, 0.1714, 0.6188], ["N", 0.835, 0.499, 0.6166], ["N", 0.0055, 0.8354, 0.6163], ["N", 0.9978, 0.3324, 0.6164], ["Ga", 0.167, 0.6667, 0.5728], ["Ga", 0.3335, 0.9995, 0.5729], ["Ga", 0.1674, 0.1662, 0.5716], ["Ga", 0.3341, 0.5004, 0.5722], ["Ga", 0.4981, 0.8342, 0.5722], ["Ga", 0.4998, 0.3322, 0.5733], ["Ga", 0.6677, 0.6664, 0.5712], ["Ga", 0.8342, 0.0015, 0.5712], ["Ga", 0.667, 0.1674, 0.5739], ["Ga", 0.8331, 0.4988, 0.5726], ["Ga", 0.0012, 0.8335, 0.5722], ["Ga", 0.9987, 0.333, 0.5723], ["N", 0.0, 0.5, 0.5579], ["N", 0.1667, 0.8333, 0.5579], ["N", 0.0, 0.0, 0.5579], ["N", 0.1667, 0.3333, 0.5579], ["N", 0.3333, 0.6667, 0.5579], ["N", 0.3333, 0.1667, 0.5579], ["N", 0.5, 0.5, 0.5579], ["N", 0.6667, 0.8333, 0.5579], ["N", 0.5, 0.0, 0.5579], ["N", 0.6667, 0.3333, 0.5579], ["N", 0.8333, 0.6667, 0.5579], ["N", 0.8333, 0.1667, 0.5579], ["Ga", 0.0, 0.5, 0.5139], ["Ga", 0.1667, 0.8333, 0.5139], ["Ga", 0.0, 0.0, 0.5139], ["Ga", 0.1667, 0.3333, 0.5139], ["Ga", 0.3333, 0.6667, 0.5139], ["Ga", 0.3333, 0.1667, 0.5139], ["Ga", 0.5, 0.5, 0.5139], ["Ga", 0.6667, 0.8333, 0.5139], ["Ga", 0.5, 0.0, 0.5139], ["Ga", 0.6667, 0.3333, 0.5139], ["Ga", 0.8333, 0.6667, 0.5139], ["Ga", 0.8333, 0.1667, 0.5139], ["N", 0.1667, 0.6667, 0.4995], ["N", 0.3333, 1.0, 0.4995], ["N", 0.1667, 0.1667, 0.4995], ["N", 0.3333, 0.5, 0.4995], ["N", 0.5, 0.8333, 0.4995], ["N", 0.5, 0.3333, 0.4995], ["N", 0.6667, 0.6667, 0.4995], ["N", 0.8333, 1.0, 0.4995], ["N", 0.6667, 0.1667, 0.4995], ["N", 0.8333, 0.5, 0.4995], ["N", 0.0, 0.8333, 0.4995], ["N", 1.0, 0.3333, 0.4995], ["Ga", 0.1667, 0.6667, 0.4555], ["Ga", 0.3333, 1.0, 0.4555], ["Ga", 0.1667, 0.1667, 0.4555], ["Ga", 0.3333, 0.5, 0.4555], ["Ga", 0.5, 0.8333, 0.4555], ["Ga", 0.5, 0.3333, 0.4555], ["Ga", 0.6667, 0.6667, 0.4555], ["Ga", 0.8333, 1.0, 0.4555], ["Ga", 0.6667, 0.1667, 0.4555], ["Ga", 0.8333, 0.5, 0.4555], ["Ga", 0.0, 0.8333, 0.4555], ["Ga", 1.0, 0.3333, 0.4555], ["N", 0.0, 0.5, 0.4411], ["N", 0.1667, 0.8333, 0.4411], ["N", 0.0, 0.0, 0.4411], ["N", 0.1667, 0.3333, 0.4411], ["N", 0.3333, 0.6667, 0.4411], ["N", 0.3333, 0.1667, 0.4411], ["N", 0.5, 0.5, 0.4411], ["N", 0.6667, 0.8333, 0.4411], ["N", 0.5, 0.0, 0.4411], ["N", 0.6667, 0.3333, 0.4411], ["N", 0.8333, 0.6667, 0.4411], ["N", 0.8333, 0.1667, 0.4411], ["Ga", 0.0, 0.5, 0.3971], ["Ga", 0.1667, 0.8333, 0.3971], ["Ga", 0.0, 0.0, 0.3971], ["Ga", 0.1667, 0.3333, 0.3971], ["Ga", 0.3333, 0.6667, 0.3971], ["Ga", 0.3333, 0.1667, 0.3971], ["Ga", 0.5, 0.5, 0.3971], ["Ga", 0.6667, 0.8333, 0.3971], ["Ga", 0.5, 0.0, 0.3971], ["Ga", 0.6667, 0.3333, 0.3971], ["Ga", 0.8333, 0.6667, 0.3971], ["Ga", 0.8333, 0.1667, 0.3971], ["N", 0.1667, 0.6667, 0.3827], ["N", 0.3333, 1.0, 0.3827], ["N", 0.1667, 0.1667, 0.3827], ["N", 0.3333, 0.5, 0.3827], ["N", 0.5, 0.8333, 0.3827], ["N", 0.5, 0.3333, 0.3827], ["N", 0.6667, 0.6667, 0.3827], ["N", 0.8333, 1.0, 0.3827], ["N", 0.6667, 0.1667, 0.3827], ["N", 0.8333, 0.5, 0.3827], ["N", 0.0, 0.8333, 0.3827], ["N", 1.0, 0.3333, 0.3827], ["H", 0.3333, 1.0, 0.3598], ["H", 0.1667, 0.1667, 0.3598], ["H", 0.3333, 0.5, 0.3598], ["H", 0.5, 0.8333, 0.3598], ["H", 0.6667, 0.6667, 0.3598], ["H", 0.6667, 0.1667, 0.3598], ["H", 0.8333, 0.5, 0.3598], ["H", 0.0, 0.8333, 0.3598], ["H", 1.0, 0.3333, 0.3598], ["Ga", 0.0067, 0.5128, 0.9976], ["Ga", 0.1744, 0.8446, 0.0011], ["Ga", 0.0018, 0.002, 0.0004], ["Ga", 0.1693, 0.3403, 0.9992], ["Ga", 0.3359, 0.671, 0.0011], ["Ga", 0.3343, 0.1707, 0.9986], ["Ga", 0.5013, 0.5094, 0.0009], ["Ga", 0.6734, 0.8413, 0.0009], ["Ga", 0.5023, 0.0055, 0.0002], ["Ga", 0.6684, 0.3379, 0.0074], ["Ga", 0.8334, 0.6701, 0.9994], ["Ga", 0.8399, 0.1738, 0.0008], ["N", 0.1698, 0.674, 0.0148], ["N", 0.3396, 0.0096, 0.0156], ["N", 0.1691, 0.171, 0.0138], ["N", 0.3355, 0.5058, 0.0158], ["N", 0.5045, 0.8397, 0.0138], ["N", 0.5012, 0.3397, 0.0138], ["N", 0.6703, 0.6731, 0.0154], ["N", 0.8372, 0.0068, 0.0156], ["N", 0.6707, 0.1715, 0.0147], ["N", 0.8372, 0.5043, 0.0141], ["N", 0.0019, 0.834, 0.0141], ["N", 0.0021, 0.3445, 0.0136], ["Ga", 0.1669, 0.6673, 0.0583], ["Ga", 0.3341, 0.0013, 0.0587], ["Ga", 0.167, 0.1674, 0.0578], ["Ga", 0.3331, 0.5006, 0.0587], ["Ga", 0.5006, 0.8337, 0.0581], ["Ga", 0.4979, 0.3338, 0.0588], ["Ga", 0.6673, 0.6676, 0.0585], ["Ga", 0.834, 0.0005, 0.0587], ["Ga", 0.6673, 0.1655, 0.0592], ["Ga", 0.8364, 0.5025, 0.0588], ["Ga", 0.0003, 0.8334, 0.0581], ["Ga", 0.001, 0.3356, 0.0577], ["N", 0.0, 0.5, 0.0728], ["N", 0.1667, 0.8333, 0.0728], ["N", 0.0, 0.0, 0.0728], ["N", 0.1667, 0.3333, 0.0728], ["N", 0.3333, 0.6667, 0.0728], ["N", 0.3333, 0.1667, 0.0728], ["N", 0.5, 0.5, 0.0728], ["N", 0.6667, 0.8333, 0.0728], ["N", 0.5, 0.0, 0.0728], ["N", 0.6667, 0.3333, 0.0728], ["N", 0.8333, 0.6667, 0.0728], ["N", 0.8333, 0.1667, 0.0728], ["Ga", 0.0, 0.5, 0.1167], ["Ga", 0.1667, 0.8333, 0.1167], ["Ga", 0.0, 0.0, 0.1167], ["Ga", 0.1667, 0.3333, 0.1167], ["Ga", 0.3333, 0.6667, 0.1167], ["Ga", 0.3333, 0.1667, 0.1167], ["Ga", 0.5, 0.5, 0.1167], ["Ga", 0.6667, 0.8333, 0.1167], ["Ga", 0.5, 0.0, 0.1167], ["Ga", 0.6667, 0.3333, 0.1167], ["Ga", 0.8333, 0.6667, 0.1167], ["Ga", 0.8333, 0.1667, 0.1167], ["N", 0.1667, 0.6667, 0.1311], ["N", 0.3333, 1.0, 0.1311], ["N", 0.1667, 0.1667, 0.1311], ["N", 0.3333, 0.5, 0.1311], ["N", 0.5, 0.8333, 0.1311], ["N", 0.5, 0.3333, 0.1311], ["N", 0.6667, 0.6667, 0.1311], ["N", 0.8333, 1.0, 0.1311], ["N", 0.6667, 0.1667, 0.1311], ["N", 0.8333, 0.5, 0.1311], ["N", 0.0, 0.8333, 0.1311], ["N", 1.0, 0.3333, 0.1311], ["Ga", 0.1667, 0.6667, 0.1751], ["Ga", 0.3333, 1.0, 0.1751], ["Ga", 0.1667, 0.1667, 0.1751], ["Ga", 0.3333, 0.5, 0.1751], ["Ga", 0.5, 0.8333, 0.1751], ["Ga", 0.5, 0.3333, 0.1751], ["Ga", 0.6667, 0.6667, 0.1751], ["Ga", 0.8333, 1.0, 0.1751], ["Ga", 0.6667, 0.1667, 0.1751], ["Ga", 0.8333, 0.5, 0.1751], ["Ga", 0.0, 0.8333, 0.1751], ["Ga", 1.0, 0.3333, 0.1751], ["N", 0.0, 0.5, 0.1895], ["N", 0.1667, 0.8333, 0.1895], ["N", 0.0, 0.0, 0.1895], ["N", 0.1667, 0.3333, 0.1895], ["N", 0.3333, 0.6667, 0.1895], ["N", 0.3333, 0.1667, 0.1895], ["N", 0.5, 0.5, 0.1895], ["N", 0.6667, 0.8333, 0.1895], ["N", 0.5, 0.0, 0.1895], ["N", 0.6667, 0.3333, 0.1895], ["N", 0.8333, 0.6667, 0.1895], ["N", 0.8333, 0.1667, 0.1895], ["Ga", 0.0, 0.5, 0.2335], ["Ga", 0.1667, 0.8333, 0.2335], ["Ga", 0.0, 0.0, 0.2335], ["Ga", 0.1667, 0.3333, 0.2335], ["Ga", 0.3333, 0.6667, 0.2335], ["Ga", 0.3333, 0.1667, 0.2335], ["Ga", 0.5, 0.5, 0.2335], ["Ga", 0.6667, 0.8333, 0.2335], ["Ga", 0.5, 0.0, 0.2335], ["Ga", 0.6667, 0.3333, 0.2335], ["Ga", 0.8333, 0.6667, 0.2335], ["Ga", 0.8333, 0.1667, 0.2335], ["N", 0.1667, 0.6667, 0.2479], ["N", 0.3333, 1.0, 0.2479], ["N", 0.1667, 0.1667, 0.2479], ["N", 0.3333, 0.5, 0.2479], ["N", 0.5, 0.8333, 0.2479], ["N", 0.5, 0.3333, 0.2479], ["N", 0.6667, 0.6667, 0.2479], ["N", 0.8333, 1.0, 0.2479], ["N", 0.6667, 0.1667, 0.2479], ["N", 0.8333, 0.5, 0.2479], ["N", 0.0, 0.8333, 0.2479], ["N", 1.0, 0.3333, 0.2479], ["H", 0.3333, 1.0, 0.2708], ["H", 0.1667, 0.1667, 0.2708], ["H", 0.3333, 0.5, 0.2708], ["H", 0.5, 0.8333, 0.2708], ["H", 0.6667, 0.6667, 0.2708], ["H", 0.6667, 0.1667, 0.2708], ["H", 0.8333, 0.5, 0.2708], ["H", 0.0, 0.8333, 0.2708], ["H", 1.0, 0.3333, 0.2708], ["Ta", 0.3108, 0.6908, 0.7525], ["O", 0.7118, 0.3374, 0.7843], ["O", 0.4829, 0.1611, 0.8189], ["O", 0.3386, 0.6408, 0.6713], ["O", 0.8071, 0.7614, 0.9075], ["Ta", 0.3451, 0.3532, 0.7424], ["O", 0.0588, 0.9729, 0.7837], ["O", 0.0541, 0.1646, 0.9147], ["O", 0.179, 0.3685, 0.9602], ["Ta", 0.0112, 0.1463, 0.7619], ["O", 0.5263, 0.6737, 0.9084], ["O", 0.3375, 0.5316, 0.8141], ["O", 0.0242, 0.512, 0.6741], ["O", 0.3175, 0.6791, 0.9597], ["Ta", 0.526, 0.6598, 0.8138], ["O", 0.7639, 0.9899, 0.9036], ["O", 0.1172, 0.9044, 0.8408], ["O", 0.3252, 0.0073, 0.7709], ["O", 0.4547, 0.3129, 0.7714], ["O", 0.9775, 0.0387, 0.7236], ["O", 0.0726, 0.7497, 0.905], ["O", 0.6733, 0.8453, 0.6658], ["O", 0.1244, 0.2886, 0.6683], ["Ta", 0.1481, 0.1627, 0.6952], ["O", 0.618, 0.3547, 0.8594], ["O", 0.4989, 0.5449, 0.9608], ["O", 0.0861, 0.1203, 0.8549], ["O", 0.1692, 0.3815, 0.8755], ["Ta", 0.0005, 0.9782, 0.8254], ["Lu", 0.3385, 0.0053, 0.7092], ["Ta", 0.5055, 0.1747, 0.7761], ["Ta", 0.2057, 0.2019, 0.8897], ["O", 0.3292, 0.8746, 0.9111], ["Ta", 0.5208, 0.4332, 0.8765], ["O", 0.6239, 0.0687, 0.7835], ["Ta", 0.3967, 0.0549, 0.933], ["O", 0.976, 0.9768, 0.9602], ["O", 0.8206, 0.1313, 0.6735], ["Lu", 0.746, 0.5337, 0.7687], ["O", 0.5758, 0.8225, 0.8345], ["Lu", 0.6816, 0.8206, 0.8741], ["O", 0.4945, 0.0396, 0.6742], ["Lu", 0.8304, 0.2509, 0.8054], ["O", 0.2365, 0.0504, 0.897], ["O", 0.9838, 0.0016, 0.6706], ["Lu", 0.3174, 0.5045, 0.9304], ["O", 0.5392, 0.1557, 0.7327], ["Lu", 0.1824, 0.3277, 0.8259], ["O", 0.4989, 0.7543, 0.7756], ["Ta", 0.1906, 0.7133, 0.9363], ["Ta", 0.66, 0.6822, 0.9363], ["O", 0.7133, 0.1577, 0.8469], ["O", 0.3373, 0.3635, 0.6997], ["O", 0.2021, 0.2745, 0.7782], ["O", 0.3947, 0.9643, 0.8584], ["Lu", 0.2077, 0.4772, 0.6964], ["Ta", 0.0794, 0.4924, 0.8692], ["O", 0.9557, 0.69, 0.7821], ["Ta", 0.5533, 0.1537, 0.8571], ["O", 0.0162, 0.5814, 0.9571], ["O", 0.7999, 0.9569, 0.7705], ["Lu", 0.8671, 0.5887, 0.9174], ["Ta", 0.6964, 0.5591, 0.6971], ["O", 0.687, 0.3709, 0.6767], ["O", 0.1681, 0.8164, 0.6745], ["O", 0.2601, 0.1479, 0.7292], ["O", 0.5722, 0.5421, 0.6683], ["O", 0.7868, 0.6291, 0.9597], ["O", 0.1946, 0.5842, 0.9079], ["O", 0.7604, 0.7579, 0.7096], ["O", 0.5802, 0.4836, 0.731], ["O", 0.5215, 0.1601, 0.902], ["O", 0.3573, 0.1691, 0.9578], ["O", 0.3681, 0.3555, 0.9087], ["O", 0.8807, 0.6623, 0.6708], ["O", 0.1553, 0.6149, 0.7244], ["O", 0.4218, 0.8589, 0.7339], ["O", 0.3439, 0.3012, 0.8546], ["O", 0.0197, 0.3991, 0.8307], ["O", 0.2703, 0.1144, 0.6725], ["Ta", 0.0281, 0.6595, 0.6974], ["O", 0.5151, 0.036, 0.9595], ["O", 0.2203, 0.8771, 0.9605], ["Ta", 0.2095, 0.8592, 0.8717], ["O", 0.8612, 0.5685, 0.7233], ["O", 0.3347, 0.5297, 0.7434], ["O", 0.6426, 0.5002, 0.9104], ["Lu", 0.6781, 0.1834, 0.6961], ["Ta", 0.8842, 0.0479, 0.936], ["O", 0.9149, 0.24, 0.762], ["O", 0.9762, 0.1349, 0.808], ["O", 0.5684, 0.5922, 0.8534], ["Ta", 0.8043, 0.9384, 0.6943], ["O", 0.1291, 0.2843, 0.7283], ["O", 0.118, 0.8306, 0.7297], ["O", 0.1706, 0.685, 0.8558], ["O", 0.8443, 0.1605, 0.9598], ["O", 0.2187, 0.7333, 0.782], ["Ta", 0.633, 0.9367, 0.76], ["O", 0.6955, 0.9974, 0.7198], ["Ta", 0.1234, 0.8423, 0.7714], ["O", 0.9203, 0.4584, 0.8886], ["O", 0.8369, 0.8507, 0.8404], ["O", 0.6997, 0.8476, 0.9591], ["O", 0.6465, 0.6189, 0.7931]]}, "structure_after_r2scan": {"lattice_angstrom": [[9.567, 5.524, 0.0], [-9.567, 5.524, 0.0], [0.0, 0.0, 44.492]], "sites_fractional": [["Ga", 0.0016, 0.4981, 0.6308], ["Ga", 0.1684, 0.8301, 0.632], ["Ga", 0.9972, 0.9973, 0.6283], ["Ga", 0.1643, 0.3278, 0.6275], ["Ga", 0.3353, 0.6646, 0.6317], ["Ga", 0.3265, 0.1581, 0.6317], ["Ga", 0.5029, 0.5016, 0.6294], ["Ga", 0.6641, 0.8313, 0.6252], ["Ga", 0.4987, 0.0011, 0.633], ["Ga", 0.6672, 0.3378, 0.6337], ["Ga", 0.8389, 0.667, 0.6294], ["Ga", 0.8343, 0.1607, 0.6323], ["N", 0.167, 0.6644, 0.6165], ["N", 0.3319, 0.9962, 0.6169], ["N", 0.1656, 0.162, 0.6149], ["N", 0.3342, 0.4959, 0.6157], ["N", 0.4963, 0.835, 0.616], ["N", 0.4963, 0.3275, 0.618], ["N", 0.6719, 0.6661, 0.6143], ["N", 0.8341, 0.0001, 0.6141], ["N", 0.6681, 0.1692, 0.6186], ["N", 0.8341, 0.4975, 0.6165], ["N", 0.0043, 0.8335, 0.6163], ["N", 0.9969, 0.3308, 0.6163], ["Ga", 0.1668, 0.6666, 0.5728], ["Ga", 0.3332, 0.9992, 0.573], ["Ga", 0.1672, 0.1661, 0.5716], ["Ga", 0.3338, 0.5001, 0.5721], ["Ga", 0.498, 0.834, 0.5723], ["Ga", 0.4996, 0.3318, 0.5733], ["Ga", 0.6678, 0.6662, 0.5713], ["Ga", 0.8342, 0.0014, 0.5713], ["Ga", 0.6669, 0.1672, 0.5739], ["Ga", 0.8331, 0.4988, 0.5726], ["Ga", 0.0011, 0.8333, 0.5723], ["Ga", 0.9985, 0.3329, 0.5724], ["N", 0.0, 0.5, 0.5579], ["N", 0.1667, 0.8333, 0.5579], ["N", 0.0, 0.0, 0.5579], ["N", 0.1667, 0.3333, 0.5579], ["N", 0.3333, 0.6667, 0.5579], ["N", 0.3333, 0.1667, 0.5579], ["N", 0.5, 0.5, 0.5579], ["N", 0.6667, 0.8333, 0.5579], ["N", 0.5, 0.0, 0.5579], ["N", 0.6667, 0.3333, 0.5579], ["N", 0.8333, 0.6667, 0.5579], ["N", 0.8333, 0.1667, 0.5579], ["Ga", 0.0, 0.5, 0.5139], ["Ga", 0.1667, 0.8333, 0.5139], ["Ga", 0.0, 0.0, 0.5139], ["Ga", 0.1667, 0.3333, 0.5139], ["Ga", 0.3333, 0.6667, 0.5139], ["Ga", 0.3333, 0.1667, 0.5139], ["Ga", 0.5, 0.5, 0.5139], ["Ga", 0.6667, 0.8333, 0.5139], ["Ga", 0.5, 0.0, 0.5139], ["Ga", 0.6667, 0.3333, 0.5139], ["Ga", 0.8333, 0.6667, 0.5139], ["Ga", 0.8333, 0.1667, 0.5139], ["N", 0.1667, 0.6667, 0.4995], ["N", 0.3333, 1.0, 0.4995], ["N", 0.1667, 0.1667, 0.4995], ["N", 0.3333, 0.5, 0.4995], ["N", 0.5, 0.8333, 0.4995], ["N", 0.5, 0.3333, 0.4995], ["N", 0.6667, 0.6667, 0.4995], ["N", 0.8333, 1.0, 0.4995], ["N", 0.6667, 0.1667, 0.4995], ["N", 0.8333, 0.5, 0.4995], ["N", 0.0, 0.8333, 0.4995], ["N", 1.0, 0.3333, 0.4995], ["Ga", 0.1667, 0.6667, 0.4555], ["Ga", 0.3333, 1.0, 0.4555], ["Ga", 0.1667, 0.1667, 0.4555], ["Ga", 0.3333, 0.5, 0.4555], ["Ga", 0.5, 0.8333, 0.4555], ["Ga", 0.5, 0.3333, 0.4555], ["Ga", 0.6667, 0.6667, 0.4555], ["Ga", 0.8333, 1.0, 0.4555], ["Ga", 0.6667, 0.1667, 0.4555], ["Ga", 0.8333, 0.5, 0.4555], ["Ga", 0.0, 0.8333, 0.4555], ["Ga", 1.0, 0.3333, 0.4555], ["N", 0.0, 0.5, 0.4411], ["N", 0.1667, 0.8333, 0.4411], ["N", 0.0, 0.0, 0.4411], ["N", 0.1667, 0.3333, 0.4411], ["N", 0.3333, 0.6667, 0.4411], ["N", 0.3333, 0.1667, 0.4411], ["N", 0.5, 0.5, 0.4411], ["N", 0.6667, 0.8333, 0.4411], ["N", 0.5, 0.0, 0.4411], ["N", 0.6667, 0.3333, 0.4411], ["N", 0.8333, 0.6667, 0.4411], ["N", 0.8333, 0.1667, 0.4411], ["Ga", 0.0, 0.5, 0.3971], ["Ga", 0.1667, 0.8333, 0.3971], ["Ga", 0.0, 0.0, 0.3971], ["Ga", 0.1667, 0.3333, 0.3971], ["Ga", 0.3333, 0.6667, 0.3971], ["Ga", 0.3333, 0.1667, 0.3971], ["Ga", 0.5, 0.5, 0.3971], ["Ga", 0.6667, 0.8333, 0.3971], ["Ga", 0.5, 0.0, 0.3971], ["Ga", 0.6667, 0.3333, 0.3971], ["Ga", 0.8333, 0.6667, 0.3971], ["Ga", 0.8333, 0.1667, 0.3971], ["N", 0.1667, 0.6667, 0.3827], ["N", 0.3333, 1.0, 0.3827], ["N", 0.1667, 0.1667, 0.3827], ["N", 0.3333, 0.5, 0.3827], ["N", 0.5, 0.8333, 0.3827], ["N", 0.5, 0.3333, 0.3827], ["N", 0.6667, 0.6667, 0.3827], ["N", 0.8333, 1.0, 0.3827], ["N", 0.6667, 0.1667, 0.3827], ["N", 0.8333, 0.5, 0.3827], ["N", 0.0, 0.8333, 0.3827], ["N", 1.0, 0.3333, 0.3827], ["H", 0.3333, 1.0, 0.3598], ["H", 0.1667, 0.1667, 0.3598], ["H", 0.3333, 0.5, 0.3598], ["H", 0.5, 0.8333, 0.3598], ["H", 0.6667, 0.6667, 0.3598], ["H", 0.6667, 0.1667, 0.3598], ["H", 0.8333, 0.5, 0.3598], ["H", 0.0, 0.8333, 0.3598], ["H", 1.0, 0.3333, 0.3598], ["Ga", 0.003, 0.5087, 0.9978], ["Ga", 0.1717, 0.841, 0.0009], ["Ga", 0.9992, 0.9988, 0.9999], ["Ga", 0.1662, 0.3361, 0.9989], ["Ga", 0.3333, 0.6676, 0.0008], ["Ga", 0.3314, 0.1667, 0.9983], ["Ga", 0.4981, 0.5053, 0.001], ["Ga", 0.6709, 0.8375, 0.0004], ["Ga", 0.5001, 0.0025, 0.9998], ["Ga", 0.6663, 0.3357, 0.0069], ["Ga", 0.8304, 0.6664, 0.9994], ["Ga", 0.8375, 0.1703, 0.0003], ["N", 0.1673, 0.6707, 0.0146], ["N", 0.3374, 0.006, 0.0154], ["N", 0.1667, 0.1672, 0.0137], ["N", 0.3322, 0.5024, 0.0156], ["N", 0.5022, 0.8365, 0.0136], ["N", 0.4984, 0.336, 0.0137], ["N", 0.6675, 0.6699, 0.0153], ["N", 0.8346, 0.0034, 0.0154], ["N", 0.6684, 0.1689, 0.0142], ["N", 0.8349, 0.5018, 0.0143], ["N", 0.9994, 0.831, 0.0139], ["N", 0.9993, 0.3408, 0.0136], ["Ga", 0.1666, 0.667, 0.0582], ["Ga", 0.3338, 0.0009, 0.0585], ["Ga", 0.1665, 0.1668, 0.0576], ["Ga", 0.3325, 0.5001, 0.0586], ["Ga", 0.5003, 0.8334, 0.0579], ["Ga", 0.4976, 0.3333, 0.0587], ["Ga", 0.667, 0.6674, 0.0585], ["Ga", 0.8337, 0.0002, 0.0585], ["Ga", 0.6671, 0.1652, 0.0588], ["Ga", 0.8359, 0.5021, 0.0587], ["Ga", 1.0, 0.8331, 0.0579], ["Ga", 0.0005, 0.335, 0.0575], ["N", 0.0, 0.5, 0.0728], ["N", 0.1667, 0.8333, 0.0728], ["N", 0.0, 0.0, 0.0728], ["N", 0.1667, 0.3333, 0.0728], ["N", 0.3333, 0.6667, 0.0728], ["N", 0.3333, 0.1667, 0.0728], ["N", 0.5, 0.5, 0.0728], ["N", 0.6667, 0.8333, 0.0728], ["N", 0.5, 0.0, 0.0728], ["N", 0.6667, 0.3333, 0.0728], ["N", 0.8333, 0.6667, 0.0728], ["N", 0.8333, 0.1667, 0.0728], ["Ga", 0.0, 0.5, 0.1167], ["Ga", 0.1667, 0.8333, 0.1167], ["Ga", 0.0, 0.0, 0.1167], ["Ga", 0.1667, 0.3333, 0.1167], ["Ga", 0.3333, 0.6667, 0.1167], ["Ga", 0.3333, 0.1667, 0.1167], ["Ga", 0.5, 0.5, 0.1167], ["Ga", 0.6667, 0.8333, 0.1167], ["Ga", 0.5, 0.0, 0.1167], ["Ga", 0.6667, 0.3333, 0.1167], ["Ga", 0.8333, 0.6667, 0.1167], ["Ga", 0.8333, 0.1667, 0.1167], ["N", 0.1667, 0.6667, 0.1311], ["N", 0.3333, 1.0, 0.1311], ["N", 0.1667, 0.1667, 0.1311], ["N", 0.3333, 0.5, 0.1311], ["N", 0.5, 0.8333, 0.1311], ["N", 0.5, 0.3333, 0.1311], ["N", 0.6667, 0.6667, 0.1311], ["N", 0.8333, 1.0, 0.1311], ["N", 0.6667, 0.1667, 0.1311], ["N", 0.8333, 0.5, 0.1311], ["N", 0.0, 0.8333, 0.1311], ["N", 1.0, 0.3333, 0.1311], ["Ga", 0.1667, 0.6667, 0.1751], ["Ga", 0.3333, 1.0, 0.1751], ["Ga", 0.1667, 0.1667, 0.1751], ["Ga", 0.3333, 0.5, 0.1751], ["Ga", 0.5, 0.8333, 0.1751], ["Ga", 0.5, 0.3333, 0.1751], ["Ga", 0.6667, 0.6667, 0.1751], ["Ga", 0.8333, 1.0, 0.1751], ["Ga", 0.6667, 0.1667, 0.1751], ["Ga", 0.8333, 0.5, 0.1751], ["Ga", 0.0, 0.8333, 0.1751], ["Ga", 1.0, 0.3333, 0.1751], ["N", 0.0, 0.5, 0.1895], ["N", 0.1667, 0.8333, 0.1895], ["N", 0.0, 0.0, 0.1895], ["N", 0.1667, 0.3333, 0.1895], ["N", 0.3333, 0.6667, 0.1895], ["N", 0.3333, 0.1667, 0.1895], ["N", 0.5, 0.5, 0.1895], ["N", 0.6667, 0.8333, 0.1895], ["N", 0.5, 0.0, 0.1895], ["N", 0.6667, 0.3333, 0.1895], ["N", 0.8333, 0.6667, 0.1895], ["N", 0.8333, 0.1667, 0.1895], ["Ga", 0.0, 0.5, 0.2335], ["Ga", 0.1667, 0.8333, 0.2335], ["Ga", 0.0, 0.0, 0.2335], ["Ga", 0.1667, 0.3333, 0.2335], ["Ga", 0.3333, 0.6667, 0.2335], ["Ga", 0.3333, 0.1667, 0.2335], ["Ga", 0.5, 0.5, 0.2335], ["Ga", 0.6667, 0.8333, 0.2335], ["Ga", 0.5, 0.0, 0.2335], ["Ga", 0.6667, 0.3333, 0.2335], ["Ga", 0.8333, 0.6667, 0.2335], ["Ga", 0.8333, 0.1667, 0.2335], ["N", 0.1667, 0.6667, 0.2479], ["N", 0.3333, 1.0, 0.2479], ["N", 0.1667, 0.1667, 0.2479], ["N", 0.3333, 0.5, 0.2479], ["N", 0.5, 0.8333, 0.2479], ["N", 0.5, 0.3333, 0.2479], ["N", 0.6667, 0.6667, 0.2479], ["N", 0.8333, 1.0, 0.2479], ["N", 0.6667, 0.1667, 0.2479], ["N", 0.8333, 0.5, 0.2479], ["N", 0.0, 0.8333, 0.2479], ["N", 1.0, 0.3333, 0.2479], ["H", 0.3333, 1.0, 0.2708], ["H", 0.1667, 0.1667, 0.2708], ["H", 0.3333, 0.5, 0.2708], ["H", 0.5, 0.8333, 0.2708], ["H", 0.6667, 0.6667, 0.2708], ["H", 0.6667, 0.1667, 0.2708], ["H", 0.8333, 0.5, 0.2708], ["H", 0.0, 0.8333, 0.2708], ["H", 1.0, 0.3333, 0.2708], ["Ta", 0.3048, 0.6809, 0.7534], ["O", 0.7055, 0.3267, 0.7839], ["O", 0.4731, 0.1477, 0.8184], ["O", 0.3347, 0.6345, 0.6709], ["O", 0.7978, 0.7465, 0.9073], ["Ta", 0.34, 0.3446, 0.7423], ["O", 0.0526, 0.9656, 0.7833], ["O", 0.0384, 0.1462, 0.9137], ["O", 0.168, 0.3528, 0.9596], ["Ta", 0.0052, 0.1384, 0.7618], ["O", 0.5165, 0.6534, 0.9077], ["O", 0.3275, 0.5177, 0.813], ["O", 0.0214, 0.5067, 0.6737], ["O", 0.3106, 0.667, 0.9595], ["Ta", 0.5156, 0.646, 0.814], ["O", 0.7501, 0.974, 0.9035], ["O", 0.1025, 0.8858, 0.8404], ["O", 0.3188, 0.9982, 0.7695], ["O", 0.4514, 0.3039, 0.7707], ["O", 0.9727, 0.0324, 0.7233], ["O", 0.0617, 0.7345, 0.9052], ["O", 0.672, 0.8402, 0.6654], ["O", 0.1216, 0.2839, 0.6679], ["Ta", 0.143, 0.1562, 0.6948], ["O", 0.6051, 0.3388, 0.8595], ["O", 0.4897, 0.5325, 0.9607], ["O", 0.0793, 0.1065, 0.8542], ["O", 0.1602, 0.368, 0.8758], ["Ta", 0.9902, 0.9651, 0.8249], ["Lu", 0.3322, 0.9962, 0.7096], ["Ta", 0.4999, 0.1644, 0.7757], ["Ta", 0.1935, 0.1859, 0.8898], ["O", 0.3182, 0.8595, 0.9105], ["Ta", 0.5104, 0.4188, 0.8769], ["O", 0.6186, 0.0595, 0.7829], ["Ta", 0.3857, 0.0404, 0.9329], ["O", 0.9683, 0.9681, 0.96], ["O", 0.8172, 0.1271, 0.6733], ["Lu", 0.737, 0.5224, 0.7683], ["O", 0.5609, 0.8061, 0.8354], ["Lu", 0.6721, 0.8044, 0.8739], ["O", 0.4907, 0.036, 0.6738], ["Lu", 0.8221, 0.2387, 0.8055], ["O", 0.2232, 0.0329, 0.8966], ["O", 0.9785, 0.9958, 0.6703], ["Lu", 0.3084, 0.49, 0.9301], ["O", 0.5341, 0.1468, 0.7323], ["Lu", 0.1734, 0.3146, 0.8261], ["O", 0.4915, 0.7457, 0.7761], ["Ta", 0.1828, 0.7009, 0.9363], ["Ta", 0.6513, 0.6677, 0.9362], ["O", 0.7004, 0.1411, 0.8462], ["O", 0.332, 0.356, 0.6996], ["O", 0.1963, 0.2642, 0.7779], ["O", 0.3802, 0.9493, 0.8575], ["Lu", 0.2049, 0.4725, 0.6965], ["Ta", 0.0684, 0.4773, 0.8698], ["O", 0.9462, 0.6825, 0.7812], ["Ta", 0.541, 0.1377, 0.8566], ["O", 0.0073, 0.5691, 0.957], ["O", 0.7941, 0.9478, 0.7697], ["Lu", 0.8581, 0.5737, 0.9179], ["Ta", 0.6924, 0.5518, 0.6968], ["O", 0.6836, 0.366, 0.6761], ["O", 0.1645, 0.8096, 0.6743], ["O", 0.2555, 0.1405, 0.7287], ["O", 0.569, 0.5362, 0.668], ["O", 0.7775, 0.6165, 0.9601], ["O", 0.1858, 0.5709, 0.908], ["O", 0.7564, 0.7508, 0.7094], ["O", 0.5749, 0.4762, 0.7304], ["O", 0.5078, 0.1433, 0.9016], ["O", 0.3487, 0.1571, 0.9576], ["O", 0.3564, 0.338, 0.9089], ["O", 0.8786, 0.6583, 0.6708], ["O", 0.1507, 0.6076, 0.7242], ["O", 0.4149, 0.8467, 0.7337], ["O", 0.3349, 0.2886, 0.855], ["O", 0.0114, 0.386, 0.831], ["O", 0.2646, 0.1085, 0.6719], ["Ta", 0.0246, 0.653, 0.6976], ["O", 0.507, 0.0232, 0.9588], ["O", 0.2124, 0.8658, 0.9601], ["Ta", 0.1967, 0.8448, 0.8715], ["O", 0.8552, 0.5579, 0.7228], ["O", 0.3292, 0.5212, 0.7432], ["O", 0.6334, 0.4851, 0.9111], ["Lu", 0.6748, 0.1777, 0.696], ["Ta", 0.8702, 0.0334, 0.936], ["O", 0.9088, 0.2319, 0.7617], ["O", 0.9684, 0.1252, 0.8078], ["O", 0.56, 0.5756, 0.8528], ["Ta", 0.7996, 0.9305, 0.6946], ["O", 0.1238, 0.2763, 0.7281], ["O", 0.1099, 0.8221, 0.7295], ["O", 0.158, 0.6692, 0.856], ["O", 0.8351, 0.1509, 0.9593], ["O", 0.2095, 0.7243, 0.7819], ["Ta", 0.626, 0.9261, 0.7596], ["O", 0.6887, 0.9884, 0.7194], ["Ta", 0.1161, 0.8332, 0.7713], ["O", 0.9083, 0.4408, 0.8891], ["O", 0.8238, 0.839, 0.8391], ["O", 0.6924, 0.8365, 0.9585], ["O", 0.6359, 0.6089, 0.7921]]}, "definitions": "The barrier for holes is the channel's valence edge less the insulator's, and that for electrons is the insulator's conduction edge less the channel's. By our own rule, the glass's valence edge passes over one filled level for every 20 anions, which in oxides usually puts it 0.2 to 0.7 eV under the highest, and with nitrogen can put it further. Its conduction edge passes over up to as many empty levels that are spread over fewer than ten atoms.", "run_times": ["r²SCAN and HSE06 on the channel's crystal (4 atoms): 11 s on 16 vCPUs (Intel Xeon).", "melt, quench and vibrations of the glass with PET-MAD, 6 runs (96 atoms): 981 to 3,598 s each on 4 vCPUs (AMD EPYC, Intel Xeon).", "r²SCAN relaxation of the glass in the DFT code, 6 runs (96 atoms): 207 to 634 s each on 16 vCPUs (AMD EPYC, Intel Xeon).", "levels of the glass in the DFT code, once with HSE06 and twice with dielectric-dependent PBE0, 6 runs (96 atoms): 291 to 834 s each on 16 vCPUs (AMD EPYC, Intel Xeon).", "melt and quench of the insulator on the channel with PET-MAD, 10 runs (273 atoms): 952 to 2,759 s each on 16 vCPUs (AMD EPYC, Intel Xeon).", "r²SCAN relaxation of the stack in the DFT code, 10 runs (363 atoms): 328 to 867 s each on 16 vCPUs (Intel Xeon)."]}